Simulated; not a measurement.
{"formula": "ZnGeP2", "space_group": "I-42d", "property": "relaxed structure and ground state", "method": {"name": "revPBE", "program": "dft", "in_general": "The crystal is relaxed with density functional theory in a plane-wave PAW code, using revPBE, a GGA functional, with spin. DFT starts from a learned potential's guess (PET-MAD or PET-OMat) where that lies near the starting structure, and from the starting structure too where the guess goes far. A few collinear magnetic orders are tried wherever a moment survives, and the relaxation keeps the starting symmetry unless such an order lowers it. All this is at 0 K, for perfectly ordered crystals, without zero-point energy, spin–orbit coupling, a Hubbard U or long-range dispersion forces."}, "structure": {"cell": {"a": 5.539, "c": 10.909}, "sites": [["Zn", "4a", 0, 0, 0], ["Ge", "4b", 0, 0, 0.5], ["P", "8d", 0.2544, 0.25, 0.125]], "relaxed_in": "revPBE", "starting_structure": "a measured one from the Crystallography Open Database", "before_relaxation": {"space_group": "I-42d", "cell": {"a": 5.46, "c": 10.76}, "sites": [["Zn", "4a", 0, 0, 0], ["Ge", "4b", 0, 0, 0.5], ["P", "8d", 0.264, 0.25, 0.125]]}}, "values": {"volume_Å3_per_atom": 20.92, "density_g_per_cm3": 3.97, "formation_energy_eV_per_atom": -0.225, "band_gap_eV": 1.12, "least_direct_gap_eV": 1.12, "magnetic_order": "none"}, "measured": ["Measured at an unlisted temperature: a = 5.460 Å and c = 10.760 Å (Pfister, Acta Crystallographica 11, 221, 1958; COD 2310649). The relaxed volume is 4.3% larger. In the measured cell, the relaxed fractional coordinates put every atom within 0.06 Å of its measured place."], "notes_on_the_results": {"notes": ["Relaxed ZnGeP₂: space group I-42d, 8 atoms in the primitive cell, 20.92 Å³ per atom, 3.97 g/cm³", "Neighbours: Zn has 4 P at 2.40 Å [ZnP₄ tetrahedron]. Ge has 4 P at 2.37 Å [GeP₄ tetrahedron]. P has 2 Ge at 2.37 Å and 2 Zn at 2.40 Å. The shortest Zn–Zn distance is 3.89 Å, Zn–Ge 3.89 Å and Ge–Ge 3.89 Å.", "Formation energy: −0.225 eV per atom, from hcp Zn (space group P6_3/mmc), Ge (space group Fd-3m) and black P (space group Cmce; measured enthalpies start from red P or else from white P, which lies higher).", "Magnetism: no moments survive from a start with parallel spins.", "Band gap (revPBE): 1.12 eV, direct, at Γ."]}, "run_times": {"this_calculation": ["revPBE single point, 2 runs (8 atoms): 14 s (75 k-points, spin-polarised) and 16 s (245 k-points) on 4 vCPUs (Intel Xeon).", "revPBE relaxation (8 atoms, 75 k-points, 5 steps): 37 s on 4 vCPUs (Intel Xeon).", "revPBE single point with band energies, 2 runs (8 atoms, 75 k-points): 5 s (bands at 25 k-points) and 22 s (bands at 61 k-points) on 4 vCPUs (Intel Xeon).", "Together these used 6.3 vCPU-minutes."]}}